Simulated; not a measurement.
{"property": "core-level binding energies and their shifts (XPS)", "surface": "β-Si₃N₄(0001) with 6.0 NH₂ and 6.0 NH per nm²", "species": "What this step leaves on the surface.", "step": "Co-reactant's ligand exchange, on β-Si₃N₄(0001) with 6.0 NH₂ and 6.0 NH per nm²: first SiHCl₃ binds at N–H and loses Cl as HCl; and in this step NH₃ replaces the grafted group's Cl with NH₂, releasing HCl", "equation": "N–SiHCl₂* + NH₃ → N–SiHCl(NH₂)* + HCl", "notation": "A star marks what is bound to the surface. The atoms before a grafted atom count the surface's hydrogens that its ligands have taken, and it may be bonded to more.", "molecules": ["SiHCl₃, trichlorosilane (TCS)", "NH₃, ammonia", "HCl, hydrogen chloride"], "structure_from": "r²SCAN+rVV10 in our DFT code relaxed it, after a search with a learned potential. In that functional the step's energy is +0.42 eV, where a negative one is downhill. That doesn't show that the step occurs, and the product may have lower forms.", "series": ["Core levels after a step on several surfaces: first SiHCl₃ binds at X–H and loses Cl as HCl; and in this step NH₃ replaces the grafted group's Cl with NH₂, releasing HCl, changing the surface", "Core levels after a step on β-Si₃N₄(0001) with 6.0 NH₂ and 6.0 NH per nm²: first SiHL₃ binds at N–H and loses L as HL; and in this step NH₃ replaces the grafted group's L with NH₂, releasing HL, changing the ligand L", "Core levels after a step on β-Si₃N₄(0001) with 6.0 NH₂ and 6.0 NH per nm²: first a precursor of Si binds at N–H and loses Cl as HCl; and in this step NH₃ replaces the grafted group's Cl with NH₂, releasing HCl, changing the rest of the precursor", "Core levels after a step on β-Si₃N₄(0001) with 6.0 NH₂ and 6.0 NH per nm²: first SiHCl₃ binds at N–H and loses Cl as HCl; and in this step HY replaces the grafted group's Cl with Y, releasing HCl, changing the molecule HY"], "slab": "The slab was cut from the bulk crystal, with five atomic planes. Its lowest layers are held at the bulk's places, and their cut bonds are capped with H. Its top was annealed with the learned potential PET-MAD-S 1.6, and r²SCAN+rVV10 then chose among several forms. Here its cell has 46 Si, 70 N, 47 H and Cl in all, on 1.50 nm², which makes 0.67 of the added species per nm². The crystal's own narrow channels run straight through the slab, to its held back.", "definition": "A binding energy is the energy that takes one electron out of that atom's core shell, with the other electrons relaxed and the nuclei held, as in the main line of an X-ray photoelectron spectrum (XPS). It counts from the clean face's vacuum level, with the substrate's own lines held where they are on the clean face, as spectra are aligned in practice. A measured spectrum counts from the sample's Fermi level, and so lies several eV lower, so it's the distances between the lines here, the substrate's included, that compare with one. A shift is this line less the other, so that a positive one is a higher binding energy. Its initial-state part is the change in the depth of the shell's Kohn–Sham level without a hole, and its final-state part is the rest, which is negative where the hole is better screened. Satellites, multiplets and vibrations are left out.", "method": "Plane-wave PAW DFT in VASP 6.6.1, in r²SCAN, HSE06 and PBEsol, all on that one structure, with a cutoff of 450 eV, real-space projectors, Gaussian smearing of 0.05 eV, the Γ point, and the Coulomb kernel cut off across the vacuum. The PAW files are Si_GW, N_GW, H and Cl_GW. Each energy is the difference of two self-consistent total energies, with and without the hole (ΔSCF). The hole is spherical and has no spin, and the rest of the core is frozen. The runs have no spin. The electron leaves the slab. Our own classical correction turns the thin slab, with a hole in every cell, into a thick solid with one hole. It treats the hole as a charge in a layered dielectric (after Komsa and Pasquarello, Phys. Rev. Lett. 110, 095505, 2013), whose permittivity is the slab's own answer to a field in r²SCAN. With a hole the bands' fillings are held, with few or no empty bands, so VASP's warnings of too few bands and of their order are expected. The energy is minimised until a step gains under 3 meV, or for at most 16 steps (twice, if those still gain over 30), in PBEsol from the ground state's orbitals, and then in each other functional from the last one's. That aims at the state which grows out of the ground state, though where the hole pulls an empty level down, electrons can drift into it. Charges are Bader's, from critic2, and count the hole's own. They're only a rough guide to a shift, since a hole makes its atom's basin swell, and the border between two atoms of one element moves easily. So a species' gain of Bader electrons overstates what the hole draws from the slab, most of all where its atom is bonded to the surface. A bond here is a distance within about 0.4 Å of the sum of two covalent radii. For H that is 0.3 Å, so a line's fragment may be named without an H that bridges to the surface.", "scale": "The calculation gives only differences, so each functional is made to match one measured line of each element, which no shift depends on: Si 2p3/2 at 107.1 eV in SiH4 gas (our estimate from the 107.3 eV that Ozaki et al., 2016 give for Si 2p, which we take for the doublet's centre); Cl 2p3/2 at 207.39 eV in HCl gas (as given by Beach, 1985); N 1s at 405.52 eV in NH3 gas (as given by Jana and Herbert, 2023).", "known_errors": "Our lab check was on OH, water and small molecules on oxides, half of them on TiO₂. r²SCAN missed 14 measured shifts between two lines of one element in one sample by 0.30 eV on average, or 11% of their mean size (HSE06 by 0.31 eV and PBEsol by 0.29 eV), and by 1.1 at most, and had the right sign in 14 of the 14 of 0.2 eV or more. It missed 4 distances between lines of unlike elements by 0.34 eV on average, or 0.16% (HSE06 by 0.26 eV and PBEsol by 0.53 eV), and by 0.5 at most. That met our own marks. It had no case like this one, with such a species on this sort of substrate, so these values' errors may be larger. On the molecules by which we chose the PAW files, r²SCAN's shifts differed on average from those of all-electron PySCF, whose whole core relaxes, by 0.18 eV for Si (7%; 6 molecules; 0.11 eV in the final-state part alone), 0.09 eV for Cl (3%; 7 molecules; 0.03 eV in the final-state part alone) and 0.04 eV for N (1%; 8 molecules; 0.02 eV in the final-state part alone). In tests on a few insulators and semiconductors, a line moved by 0.03 eV on average and 0.16 at most with the holes twice as far apart, at the same coverage (21 holes, in PBEsol); by 0.03 eV on average and 0.10 at most with a thicker slab (9 holes, in PBEsol); by 0.01 eV on average and 0.08 at most with a finer k-mesh (15 holes, in PBEsol); by 0.03 eV on average and 0.13 at most with a cutoff of 600 eV and exact projectors (9 holes, in r²SCAN). Between our thin slabs of one compound, the distance of the substrate's own lines from each other varies by up to about 0.4 eV (0.7 in SrTiO₃). No shift of a surface species from a free molecule was checked against measurements, and such a one also has the error of the face's vacuum level. The lines are for this coverage, and include the field of the species in the other cells. In three PBEsol tests outside metals, a quarter of the coverage moved a line by 0.14 to 0.37 eV, or 14 to 27% of the species' change to the vacuum level. A line also depends on its structure: bonds 0.02 Å shorter moved one molecule's Hf 4f by 0.22 eV.", "substrate": {"about": "Its own lines are of a hole on one atom near the clean slab's middle, which is only 4 Å under its outermost atoms, moved by their initial-state shifts to the mean of that element's atoms there.", "binding_energy_eV": {"Si 2p3/2": {"r²SCAN": 104.67, "HSE06": 104.68, "PBEsol": 104.55}, "N 1s": {"r²SCAN": 400.42, "HSE06": 400.44, "PBEsol": 400.55}}, "standard_deviation_of_those_atoms'_levels_in_r²SCAN_eV": {"Si": 0.05, "N": 0.1}, "electronic_permittivity_in_the_slab's_middle_in_r²SCAN": 4.1, "change_of_the_vacuum_level_from_the_clean_face's_in_r²SCAN_eV": 0.28}, "lines": [{"line": "Si 2p3/2", "atom": "Si1", "which_is": "Si in ClH3NSi, bonded to H, N and Cl, and to N of the surface", "atoms_like_it_with_itself": 1, "bond_lengths_ang": {"H": [1.48], "N": [1.71], "Cl": [2.09], "surface N": [1.68]}, "height_over_the_clean_face's_outermost_heavy_atom_ang": 1.6, "binding_energy_eV": {"r²SCAN": 106.1, "HSE06": 106.15, "PBEsol": 105.96}, "shifts": [{"from": "the substrate's own line", "eV": {"r²SCAN": 1.43, "HSE06": 1.47, "PBEsol": 1.41}, "initial-state_part_in_r²SCAN_eV": 0.89, "final-state_part_in_r²SCAN_eV": 0.54}, {"from": "free SiHCl3's Si bonded to H and 3 Cl", "eV": {"r²SCAN": -3.44, "HSE06": -3.46, "PBEsol": -3.43}, "initial-state_part_in_r²SCAN_eV": -2.5, "final-state_part_in_r²SCAN_eV": -0.94}], "in_r²SCAN": {"bader_charge_without_and_with_the_hole_e": [2.94, 2.6], "species'_gain_of_bader_electrons_with_the_hole": 0.35, "correction_for_the_hole's_images_already_included_eV": 2.33}}, {"line": "Cl 2p3/2", "atom": "Cl2", "which_is": "Cl in ClH3NSi, bonded to Si", "atoms_like_it_with_itself": 1, "bond_lengths_ang": {"Si": [2.09]}, "height_over_the_clean_face's_outermost_heavy_atom_ang": 2.6, "binding_energy_eV": {"r²SCAN": 204.03, "HSE06": 204.02, "PBEsol": 203.99}, "shifts": [{"from": "free SiHCl3's Cl bonded to Si", "eV": {"r²SCAN": -2.57, "HSE06": -2.58, "PBEsol": -2.6}, "initial-state_part_in_r²SCAN_eV": -1.56, "final-state_part_in_r²SCAN_eV": -1.01}], "in_r²SCAN": {"bader_charge_without_and_with_the_hole_e": [-0.8, 0.01], "species'_gain_of_bader_electrons_with_the_hole": 0.12, "correction_for_the_hole's_images_already_included_eV": 2.44}}, {"line": "N 1s", "atom": "N3", "which_is": "N in ClH3NSi, bonded to 2 H and Si", "atoms_like_it_with_itself": 1, "bond_lengths_ang": {"H": [1.01, 1.01], "Si": [1.71]}, "hydrogen_bonds": ["accepted from N, 2.38 Å from the H"], "height_over_the_clean_face's_outermost_heavy_atom_ang": 2.2, "binding_energy_eV": {"r²SCAN": 403.39, "HSE06": 403.39, "PBEsol": 403.38}, "shifts": [{"from": "the substrate's own line", "eV": {"r²SCAN": 2.97, "HSE06": 2.96, "PBEsol": 2.82}, "initial-state_part_in_r²SCAN_eV": 1.63, "final-state_part_in_r²SCAN_eV": 1.34}, {"from": "free NH3's N bonded to 3 H", "eV": {"r²SCAN": -2.13, "HSE06": -2.13, "PBEsol": -2.14}, "initial-state_part_in_r²SCAN_eV": -0.08, "final-state_part_in_r²SCAN_eV": -2.05}], "in_r²SCAN": {"bader_charge_without_and_with_the_hole_e": [-1.62, -1.4], "species'_gain_of_bader_electrons_with_the_hole": 0.13, "correction_for_the_hole's_images_already_included_eV": 2.42}}, {"line": "N 1s", "atom": "N4", "which_is": "surface N bonded to H and Si, and to Si of the species", "atoms_like_it_with_itself": 1, "bond_lengths_ang": {"H": [1.02], "Si": [1.73], "species Si": [1.68]}, "hydrogen_bonds": ["donated to N, 1.93 Å from the H"], "height_over_the_clean_face's_outermost_heavy_atom_ang": 0.0, "binding_energy_eV": {"r²SCAN": 401.54, "HSE06": 401.57, "PBEsol": 401.61}, "shifts": [{"from": "the substrate's own line", "eV": {"r²SCAN": 1.12, "HSE06": 1.13, "PBEsol": 1.06}, "initial-state_part_in_r²SCAN_eV": 0.65, "final-state_part_in_r²SCAN_eV": 0.47}], "in_r²SCAN": {"bader_charge_without_and_with_the_hole_e": [-2.04, -1.61], "correction_for_the_hole's_images_already_included_eV": 2.14}}], "agreement_of_the_functionals": {"shifts_whose_sign_they_agree_on": 6, "shifts_whose_sign_they_disagree_on": 0, "their_mean_span": "0.06 eV, or 3% of the shifts' mean size"}, "clean_face's_top_atoms'_binding_energies_in_r²SCAN_eV": ["N bonded to 2 H and Si, 0.0 Å deep: 402.16", "Si bonded to 4 N, 1.4 Å deep: 104.83", "N bonded to H and 2 Si, 1.5 Å deep: 400.95", "N bonded to 3 Si, 1.2 Å deep: 400.59", "Si bonded to 4 N, 2.9 Å deep: 104.71", "N bonded to 3 Si, 2.9 Å deep: 400.64"], "structure": {"about": "In Å, with z along the outward normal. The atoms with lines are numbered, and the rest of the species and the slab's nearest atoms follow.", "cell_ang": [[13.158, 0.0, 0.0], [-6.579, 11.395, 0.0], [0.0, 0.0, 22.0]], "atoms": ["Si1 0.00 0.00 0.00", "Cl2 0.08 -1.80 1.06", "N3 -1.12 1.12 0.64", "N4 -0.37 -0.44 -1.58", "H 1.33 0.61 0.22", "H -2.11 0.93 0.52", "H -0.95 1.50 1.56", "H -0.47 -1.44 -1.76", "Si -0.81 0.48 -2.99", "H -1.72 2.96 -0.74", "H 1.90 0.07 -2.35", "H 1.54 2.89 -0.72", "N -0.14 2.05 -2.81", "N -0.14 -2.83 -3.06", "H -3.57 -0.45 -1.47", "N -2.50 0.69 -3.07", "H 0.66 -2.95 -2.42", "N -0.39 -0.38 -4.44", "H 3.77 0.33 -1.40", "H -2.84 1.37 -2.39", "N -2.18 3.33 -1.56", "N 2.23 0.71 -3.07", "N 2.00 3.19 -1.57", "Si 0.34 -1.95 -4.45", "N -4.56 -0.62 -1.57"]}, "run_times": ["the ground state of a slab in VASP, in PBEsol and then r²SCAN and then HSE06, with its answer to a field (164 atoms): 1,774 s on 16 vCPUs (AMD EPYC).", "a core hole of a slab in VASP, in PBEsol and then r²SCAN and then HSE06, 4 runs (164 atoms): 802 to 1,424 s each on 16 vCPUs (AMD EPYC, Intel Xeon)."]}